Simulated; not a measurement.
{"formula": "TiCuGa2", "space_group": "P4/mmm", "property": "Bader charges", "method": {"name": "r²SCAN, with Bader's analysis of the density", "program": "our DFT code", "known_error": "In our tests on over 100 crystals, our DFT code's and VASP's mean charges of an element differed by 0.01 e in the median, and by about 0.3 e at most, in perchlorates, where our DFT code's match a calculation with all the electrons."}, "notes": ["A Bader charge is not an oxidation state: in a salt it's usually smaller, and in an alloy it also counts how the atoms share the space.", "Our own script averages the atoms' charges, and gives any maximum of the density on a bond between two like atoms of a non-metal or metalloid to those atoms.", "Electrons between the atoms, as in an electride, count as an atom's unless the density has a maximum there."], "structure": {"cell": {"a": 3.898, "c": 3.752}, "sites": [["Ti", "1a", 0, 0, 0], ["Cu", "1c", 0.5, 0.5, 0], ["Ga", "2e", 0, 0.5, 0.5]], "relaxed_in": "r²SCAN", "starting_structure": "a calculated one from the Open Quantum Materials Database"}, "values": {"mean_charges_e": {"Ti": 1.25, "Cu": -0.46, "Ga": -0.4}, "mean_basin_volumes_Å3": {"Ti": 10.5, "Cu": 14.3, "Ga": 16.1}}, "ground_state": {"method": "r²SCAN", "program": "our DFT code", "energy_above_hull_meV_per_atom": 0, "magnetic_order": "none"}, "run_times": {"this_property": ["Our DFT code, r²SCAN single point with Bader charges (4 atoms, 3,456 k-points): 23 s on 4 vCPUs (AMD EPYC)."]}}